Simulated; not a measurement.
{"formula": "La5SbS4", "space_group": "Immm", "property": "Mössbauer parameters", "of": {"nucleus": "121Sb"}, "method": {"name": "r²SCAN+rVV10", "program": "dft", "known_error": "In our tests its isomer shifts missed 16 measured ones by 0.5 mm/s on average, and its quadrupole couplings missed 83 measured ones of various elements, three of them Sb's, by 10% in the median."}, "notes": ["The parameters are for atoms at rest. Velocities are for the γ ray of 37.13 keV. The coupling is eQVzz, for the ground level's tabulated quadrupole moment Q of −543 mb (Stone, IAEA, INDC(NDS)-0833, 2021).", "The isomer shift is against InSb, from the density at the nucleus by a straight line that is fitted to the measured shifts of 16 sites. In our tests that line put InSb itself at +0.47 mm/s, and not at zero. How well it ranks similar crystals hasn't been tested.", "Spin–orbit coupling is left out, which can move the gradients at and beside Sb. In our tests it moved some heavy elements' by next to nothing, and Bi's in Bi₂Se₃ by over half."], "values": {"sites": {"Sb": {"isomer_shift_mm_per_s": 1.02, "quadrupole_coupling_mm_per_s": 1.26, "Vzz_1e21_V_per_m2": -2.87, "asymmetry": 0.19, "Vzz_axis": "along b (towards a neighbouring La)"}}}, "structure": {"cell": {"a": 4.242, "b": 6.04, "c": 21.205}, "sites": [["La", "2a", 0, 0, 0], ["La", "4i", 0, 0, 0.1997], ["La", "4i", 0, 0, 0.3901], ["Sb", "2d", 0.5, 0, 0.5], ["S", "4j", 0.5, 0, 0.1013], ["S", "4j", 0.5, 0, 0.2954]], "relaxed_in": "r²SCAN+rVV10", "starting_structure": "a calculated one from the Alexandria database"}, "ground_state": {"method": "r²SCAN+rVV10", "program": "dft", "energy_above_hull_meV_per_atom": 49, "magnetic_order": "none"}, "notes_on_the_results": {"notes": ["By Löwdin's projections, Sb's valence shell holds 1.47 s and 3.82 p electrons, of which the p orbital along the axis of Vzz holds 1.27 electrons, and the two across it 1.28 each on average. These counts move charge from anions to cations, so they compare only between sites with like neighbours, and to about 0.03 electron. In our tests an imbalance of under 0.2 electron followed the gradient poorly. In a few test crystals an s electron was worth about −19 mm/s of shift, and a p electron +1."]}, "run_times": {"this_property": ["r²SCAN+rVV10 single point with electric field gradients, 2 runs (10 atoms): 29 s (675 k-points) and 35 s (1,620 k-points) on 16 vCPUs (Intel Xeon).", "r²SCAN+rVV10 single point (10 atoms, 336 k-points): 14 s on 16 vCPUs (Intel Xeon).", "Together these used 21 vCPU-minutes."]}}